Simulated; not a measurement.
{"formula": "BaIn2As2", "space_group": "P6_3/mmc", "property": "optical response and colour of a metal", "method": {"name": "r²SCAN+rVV10", "program": "dft", "known_error": "In our tests on 21 metals, its reflectance near 633 nm missed the measured one by 4 percentage points in the median, but by 19 to 28 in copper, TiN and AuAl₂, and in an earlier test by 38 in VN."}, "notes": ["The spectrum is that of independent particles, without local fields or spin–orbit coupling. The free electrons' damping isn't calculated, but taken as 0.1 eV. The transitions between bands are smeared by 0.1 eV, and their lifetimes, which would smooth peaks and dips, are left out.", "A reflectance is a flat surface's at normal incidence, and the colour is that of its mirror reflection in daylight. They and ε are means over polarisations. The film is free-standing and has that mean ε, and the sunlight is AM1.5G. The sphere is far smaller than the wavelength, and a value for a range is a mean over photon energy."], "caution": "Some of these results are doubtful; see the notes after them.", "values": {"unscreened_plasma_energy_of_free_electrons_eV": null, "polarisation_of_plasmon_and_onset": "none, as they are those of the mean ε", "lowest_plasmon_eV": null, "interband_onset_eV": null, "reflectance_percent": {"450 nm": 46, "550 nm": 42, "633 nm": 39, "650 nm": 38}, "permittivity_at_633_nm": {"ε1": 18, "ε2": 4.5}, "interband_ε2": {"0.5 eV": 1.4, "0.75 eV": 1.3, "1 eV": 1.3, "1.25 eV": 1.6, "1.5 eV": 2.4, "2 eV": 5.1, "3 eV": 23, "5 eV": 8.8}, "colour_CIELAB": {"L*": 71, "a*": -1, "b*": -5, "C*": 5}, "sunlight_absorbed_by_an_opaque_piece_percent": 62, "daylight_through_a_10_nm_film_percent": 33, "width_of_hyperbolic_range_eV": 0.0, "absorption_of_a_small_sphere_in_water_um2_per_um3": {"400 to 700 nm": 5.7, "700 to 1350 nm": 0.89}, "mean_interband_ε2_from_800_to_2500_nm": 1.6}, "structure": {"cell": {"a": 4.306, "c": 18.577}, "sites": [["Ba", "2a", 0, 0, 0], ["In", "4f", "1/3", "2/3", 0.1751], ["As", "4f", "1/3", "2/3", 0.6146]], "relaxed_in": "r²SCAN+rVV10", "starting_structure": "a calculated one, made by putting other elements into a structure from the Materials Project or the Crystallography Open Database and relaxing it with the learned potential PET-OMat"}, "ground_state": {"method": "r²SCAN+rVV10", "program": "dft", "energy_above_hull_meV_per_atom": 7, "magnetic_order": "none"}, "notes_on_the_results": {"notes": ["In this method it is a semimetal, whose few free carriers depend on how the Fermi level is smeared. Their plasma energy comes out about 0.2 eV (0.1 across c and 0.4 along c), which is too rough to count as a value, and the plasmon gets none either.", "Up to 8 eV, the mean ε₂ of the transitions between bands has a local peak of 23 at 3.0 eV. It is already over 1 at 0.3 eV, the lowest energy that is looked at, so no onset is given.", "At 633 nm, depending on the polarisation, it reflects 37% across c and 42% along c, a contrast of 4 points by the unrounded values.", "The absorption of a small sphere of it in water has no strong, clear peak between 0.5 and 5 eV, but rises to 55 μm² per μm³ by 5 eV. The sphere's plasmon needs ε₁ near −3.5 and a small ε₂.", "From 4.48 eV to 5.13 eV, ε₁ is negative for one polarisation and positive for another, and that is the widest of several such stretches. But to count as hyperbolic it has to be larger in size than ε₂ in both, and no such range is 0.05 eV wide. Within that stretch it comes nearest at 4.60 eV, where ε is −3.8 + 11i across c and 0.84 + 8.5i along c.", "The remaining notes are on the crystal's structure and ground state.", "The crystal lies 7 meV per atom above another structure of this formula, one built by analogy with a form of BaIn₂P₂, in space group P2_1/m.", "The ground state's bands, in r²SCAN+rVV10, touch or overlap only slightly, and that functional can close a real gap."]}, "run_times": {"this_property": ["r²SCAN+rVV10 single point with independent-particle optics (10 atoms, 300 k-points, 157 bands, k·p interpolation between the k-points): 52 s on 4 vCPUs (AMD EPYC)."]}}